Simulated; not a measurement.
{"formula": "LiTaO3", "space_group": "Cmcm", "property": "spin–orbit splittings at the band edges", "method": {"name": "r²SCAN with spin–orbit coupling", "program": "dft", "known_error": "In our tests on 11 semiconductors with no atom heavier than tellurium, r²SCAN's split-off energies were typically 5% under the measured ones (in Carrier and Wei, arXiv:cond-mat/0403409), while its gaps are usually too narrow, and its spin splittings have had only one test against measurement (Sakano et al., arXiv:1205.3005)."}, "notes": ["The bands, and so the gap, were made self-consistent with spin–orbit coupling, with no atom moved.", "The crystal has an inversion, which with time reversal keeps every level twofold, so no band's spins are split.", "Coordinates of k are in the reciprocal axes of the conventional cell.", "The remaining notes are on the crystal's structure and ground state.", "In a wide-gap oxide of Ti, V, Nb, Ta, Mo or W, the gap in r²SCAN is typically 0 to 15% below the measured edge of absorption, by our tests."], "structure": {"cell": {"a": 7.47, "b": 7.589, "c": 7.639}, "sites": [["Li", "4c", 0, 0.0142, 0.25], ["Li", "4c", 0, 0.4582, 0.25], ["Ta", "8d", 0.25, 0.25, 0], ["O", "8e", 0.3195, 0, 0], ["O", "8f", 0, 0.1841, 0.5613], ["O", "8g", 0.1832, 0.2344, 0.25]], "relaxed_in": "r²SCAN", "starting_structure": "a guess, made by putting other elements into another crystal's structure, and relaxing or resizing it with learned potentials"}, "values": {"r²SCAN_gap_without_the_coupling_eV": 3.18, "r²SCAN_gap_with_the_coupling_eV": 3.13, "valence_top_at": "near k = (0.31, 0.02, 0)", "conduction_bottom_at": "Γ", "valence_spin_splitting_meV": 0, "valence_spin_splitting_coefficient_α_eV_Å": 0, "conduction_spin_splitting_meV": 0, "conduction_spin_splitting_coefficient_α_eV_Å": 0}, "measured": ["Measured on LiTaO3 (R3c): band gap 4.7 eV.", "Measured on LiTaO3 (R3c): band gap 4.8 eV (powder, UV-vis diffuse reflectance)."], "ground_state": {"method": "r²SCAN", "program": "dft", "energy_above_hull_meV_per_atom": 51, "magnetic_order": "none"}, "notes_on_the_results": {"notes": ["Without the coupling, neither edge is a threefold level that lies clear of the other bands, so no split-off energy is given.", "The remaining notes are on the crystal's structure and ground state.", "The crystal lies 51 meV per atom above another structure of this formula, a measured one (COD 2101846) in space group R3c."]}, "run_times": {"this_property": ["r²SCAN+SOC single point with band energies (20 atoms, 36 k-points, with a search for the band edges over many further k-points): 11 s on 16 vCPUs (AMD EPYC)."]}}